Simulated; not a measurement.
{"formula": "Sr6Nb2O11", "space_group": "P1", "property": "Raman spectrum", "method": {"name": "harmonic modes at Γ, from force constants, Born charges and Raman tensors by perturbation theory in r²SCAN, with Placzek's formula for a powder's areas at 532 nm and 300 K, off resonance", "program": "The DFT code, with our own scripts for the modes, their symmetries and their areas", "known_error": "In our tests on 40 insulators, half of 110 measured Raman lines were met within 1.4%, and nine in ten within 7%; the line of largest area was the one that is measured strongest in 8 of 10 crystals (whose spectra we took from memory), and no efficiency was set against a measured one."}, "notes": ["Strongest means of largest area. Widths aren't calculated, and a narrow line may stand taller.", "Only a few kinds of bond are examined in naming a mode's motion, so it may also stretch others.", "Stability away from Γ wasn't calculated.", "The remaining notes are on the crystal's structure and ground state.", "In a wide-gap oxide of Ti, V, Nb, Ta, Mo or W, the gap in r²SCAN is typically 0 to 15% below the measured edge of absorption, by our tests."], "caution": "Some of these results are doubtful; see the notes after them.", "values": {"lines_allowed_by_symmetry": 111, "strongest_line_cm-1": 776, "strongest_line_percent_of_area": 12, "strongest_line_efficiency_1e-9_per_cm_per_sr": 42, "total_efficiency_1e-9_per_cm_per_sr": 340, "lines": [{"frequency_cm-1": 46, "symmetry": "A", "area_percent_of_strongest": null, "kinetic_energy_and_motion": "Sr 65%, Nb 18%, O 17%"}, {"frequency_cm-1": 47, "symmetry": "A", "area_percent_of_strongest": null, "kinetic_energy_and_motion": "Sr 67%, Nb 17%, O 16%"}, {"frequency_cm-1": 56, "symmetry": "A", "area_percent_of_strongest": 2, "kinetic_energy_and_motion": "Sr 61%, Nb 20%, O 19%"}, {"frequency_cm-1": 58, "symmetry": "A", "area_percent_of_strongest": 2, "kinetic_energy_and_motion": "Sr 62%, Nb 20%, O 18%"}, {"frequency_cm-1": 82, "symmetry": "A", "area_percent_of_strongest": 4, "kinetic_energy_and_motion": "Sr 70%, O 19%"}, {"frequency_cm-1": 83, "symmetry": "A", "area_percent_of_strongest": 3, "kinetic_energy_and_motion": "Sr 76%, O 17%"}, {"frequency_cm-1": 89, "symmetry": "A", "area_percent_of_strongest": "<1", "kinetic_energy_and_motion": "Sr 85%"}, {"frequency_cm-1": 90, "symmetry": "A", "area_percent_of_strongest": 2, "kinetic_energy_and_motion": "Sr 79%"}, {"frequency_cm-1": 94, "symmetry": "A", "area_percent_of_strongest": 1, "kinetic_energy_and_motion": "Sr 77%"}, {"frequency_cm-1": 97, "symmetry": "A", "area_percent_of_strongest": 13, "kinetic_energy_and_motion": "Sr 85%"}, {"frequency_cm-1": 103, "symmetry": "A", "area_percent_of_strongest": 3, "kinetic_energy_and_motion": "Sr 82%"}, {"frequency_cm-1": 107, "symmetry": "A", "area_percent_of_strongest": 4, "kinetic_energy_and_motion": "Sr 83%"}, {"frequency_cm-1": 110, "symmetry": "A", "area_percent_of_strongest": 1, "kinetic_energy_and_motion": "Sr 77%"}, {"frequency_cm-1": 111, "symmetry": "A", "area_percent_of_strongest": 3, "kinetic_energy_and_motion": "Sr 71%, O 16%"}, {"frequency_cm-1": 116, "symmetry": "A", "area_percent_of_strongest": 3, "kinetic_energy_and_motion": "Sr 65%, O 21%"}, {"frequency_cm-1": 119, "symmetry": "A", "area_percent_of_strongest": 3, "kinetic_energy_and_motion": "Sr 64%, Nb 18%, O 18%"}, {"frequency_cm-1": 126, "symmetry": "A", "area_percent_of_strongest": 12, "kinetic_energy_and_motion": "Sr 69%, O 20%"}, {"frequency_cm-1": 129, "symmetry": "A", "area_percent_of_strongest": 14, "kinetic_energy_and_motion": "Sr 78%"}, {"frequency_cm-1": 133, "symmetry": "A", "area_percent_of_strongest": 11, "kinetic_energy_and_motion": "Sr 77%"}, {"frequency_cm-1": 134, "symmetry": "A", "area_percent_of_strongest": 6, "kinetic_energy_and_motion": "Sr 69%, O 23%"}, {"frequency_cm-1": 136, "symmetry": "A", "area_percent_of_strongest": 10, "kinetic_energy_and_motion": "Sr 78%, O 15%"}, {"frequency_cm-1": 139, "symmetry": "A", "area_percent_of_strongest": 7, "kinetic_energy_and_motion": "Sr 72%, O 21%"}, {"frequency_cm-1": 142, "symmetry": "A", "area_percent_of_strongest": 9, "kinetic_energy_and_motion": "Sr 72%, O 19%"}, {"frequency_cm-1": 143, "symmetry": "A", "area_percent_of_strongest": 12, "kinetic_energy_and_motion": "Sr 76%, O 18%"}, {"frequency_cm-1": 147, "symmetry": "A", "area_percent_of_strongest": 14, "kinetic_energy_and_motion": "Sr 74%, O 17%"}, {"frequency_cm-1": 148, "symmetry": "A", "area_percent_of_strongest": 8, "kinetic_energy_and_motion": "Sr 80%"}, {"frequency_cm-1": 151, "symmetry": "A", "area_percent_of_strongest": 6, "kinetic_energy_and_motion": "Sr 75%, O 15%"}, {"frequency_cm-1": 153, "symmetry": "A", "area_percent_of_strongest": 7, "kinetic_energy_and_motion": "Sr 72%, O 20%"}, {"frequency_cm-1": 156, "symmetry": "A", "area_percent_of_strongest": 10, "kinetic_energy_and_motion": "Sr 59%, O 35%"}, {"frequency_cm-1": 158, "symmetry": "A", "area_percent_of_strongest": 3, "kinetic_energy_and_motion": "Sr 63%, O 32%"}, {"frequency_cm-1": 159, "symmetry": "A", "area_percent_of_strongest": 5, "kinetic_energy_and_motion": "Sr 54%, O 36%"}, {"frequency_cm-1": 161, "symmetry": "A", "area_percent_of_strongest": 5, "kinetic_energy_and_motion": "Sr 70%, O 23%"}, {"frequency_cm-1": 163, "symmetry": "A", "area_percent_of_strongest": 2, "kinetic_energy_and_motion": "Sr 53%, O 38%"}, {"frequency_cm-1": 164, "symmetry": "A", "area_percent_of_strongest": 3, "kinetic_energy_and_motion": "Sr 53%, O 35%"}, {"frequency_cm-1": 166, "symmetry": "A", "area_percent_of_strongest": 3, "kinetic_energy_and_motion": "Sr 55%, O 41%"}, {"frequency_cm-1": 168, "symmetry": "A", "area_percent_of_strongest": 3, "kinetic_energy_and_motion": "Sr 62%, O 26%"}, {"frequency_cm-1": 172, "symmetry": "A", "area_percent_of_strongest": 3, "kinetic_energy_and_motion": "Sr 79%, O 15%"}, {"frequency_cm-1": 175, "symmetry": "A", "area_percent_of_strongest": 1, "kinetic_energy_and_motion": "O 45%, Sr 43%"}, {"frequency_cm-1": 178, "symmetry": "A", "area_percent_of_strongest": 3, "kinetic_energy_and_motion": "O 45%, Sr 44%"}, {"frequency_cm-1": 180, "symmetry": "A", "area_percent_of_strongest": 2, "kinetic_energy_and_motion": "Sr 51%, O 38%"}, {"frequency_cm-1": 183, "symmetry": "A", "area_percent_of_strongest": 3, "kinetic_energy_and_motion": "Sr 67%, O 30%"}, {"frequency_cm-1": 185, "symmetry": "A", "area_percent_of_strongest": 2, "kinetic_energy_and_motion": "Sr 41%, O 41%, Nb 18%"}, {"frequency_cm-1": 188, "symmetry": "A", "area_percent_of_strongest": 3, "kinetic_energy_and_motion": "Sr 43%, O 35%, Nb 22%"}, {"frequency_cm-1": 191, "symmetry": "A", "area_percent_of_strongest": 5, "kinetic_energy_and_motion": "O 57%, Sr 39%"}, {"frequency_cm-1": 192, "symmetry": "A", "area_percent_of_strongest": 3, "kinetic_energy_and_motion": "O 48%, Sr 42%"}, {"frequency_cm-1": 196, "symmetry": "A", "area_percent_of_strongest": 5, "kinetic_energy_and_motion": "Sr 49%, O 44%"}, {"frequency_cm-1": 198, "symmetry": "A", "area_percent_of_strongest": 5, "kinetic_energy_and_motion": "O 66%, Sr 30%"}, {"frequency_cm-1": 201, "symmetry": "A", "area_percent_of_strongest": 3, "kinetic_energy_and_motion": "O 75%, Sr 20%"}, {"frequency_cm-1": 205, "symmetry": "A", "area_percent_of_strongest": 5, "kinetic_energy_and_motion": "O 76%, Sr 19%"}, {"frequency_cm-1": 212, "symmetry": "A", "area_percent_of_strongest": 5, "kinetic_energy_and_motion": "O 57%, Sr 39%"}, {"frequency_cm-1": 217, "symmetry": "A", "area_percent_of_strongest": 7, "kinetic_energy_and_motion": "O 68%, Sr 30%"}, {"frequency_cm-1": 217, "symmetry": "A", "area_percent_of_strongest": 4, "kinetic_energy_and_motion": "O 51%, Sr 29%, Nb 21%"}, {"frequency_cm-1": 222, "symmetry": "A", "area_percent_of_strongest": 5, "kinetic_energy_and_motion": "O 41%, Sr 35%, Nb 24%"}, {"frequency_cm-1": 229, "symmetry": "A", "area_percent_of_strongest": 7, "kinetic_energy_and_motion": "O 63%, Sr 21%, Nb 16%"}, {"frequency_cm-1": 236, "symmetry": "A", "area_percent_of_strongest": 3, "kinetic_energy_and_motion": "O 74%"}, {"frequency_cm-1": 238, "symmetry": "A", "area_percent_of_strongest": 2, "kinetic_energy_and_motion": "O 66%, Nb 17%, Sr 17%"}, {"frequency_cm-1": 246, "symmetry": "A", "area_percent_of_strongest": "<1", "kinetic_energy_and_motion": "O 87%; bends NbO₆ groups"}, {"frequency_cm-1": 252, "symmetry": "A", "area_percent_of_strongest": "<1", "kinetic_energy_and_motion": "O 81%"}, {"frequency_cm-1": 255, "symmetry": "A", "area_percent_of_strongest": 2, "kinetic_energy_and_motion": "O 56%, Sr 27%, Nb 17%"}, {"frequency_cm-1": 262, "symmetry": "A", "area_percent_of_strongest": "<1", "kinetic_energy_and_motion": "O 88%; bends NbO₆ groups"}, {"frequency_cm-1": 267, "symmetry": "A", "area_percent_of_strongest": 2, "kinetic_energy_and_motion": "O 89%"}, {"frequency_cm-1": 268, "symmetry": "A", "area_percent_of_strongest": "<1", "kinetic_energy_and_motion": "O 81%; bends NbO₆ groups"}, {"frequency_cm-1": 274, "symmetry": "A", "area_percent_of_strongest": "<1", "kinetic_energy_and_motion": "O 92%"}, {"frequency_cm-1": 276, "symmetry": "A", "area_percent_of_strongest": 2, "kinetic_energy_and_motion": "O 92%"}, {"frequency_cm-1": 285, "symmetry": "A", "area_percent_of_strongest": "<1", "kinetic_energy_and_motion": "O 91%; bends NbO₆ groups"}, {"frequency_cm-1": 295, "symmetry": "A", "area_percent_of_strongest": 36, "kinetic_energy_and_motion": "O 90%; bends NbO₅ groups"}, {"frequency_cm-1": 303, "symmetry": "A", "area_percent_of_strongest": 5, "kinetic_energy_and_motion": "O 81%"}, {"frequency_cm-1": 315, "symmetry": "A", "area_percent_of_strongest": 3, "kinetic_energy_and_motion": "O 50%, Nb 45%; bends NbO₆ groups"}, {"frequency_cm-1": 318, "symmetry": "A", "area_percent_of_strongest": 2, "kinetic_energy_and_motion": "O 51%, Nb 44%; bends NbO₆ groups"}, {"frequency_cm-1": 324, "symmetry": "A", "area_percent_of_strongest": 2, "kinetic_energy_and_motion": "O 58%, Nb 39%; bends NbO₆ groups"}, {"frequency_cm-1": 328, "symmetry": "A", "area_percent_of_strongest": 1, "kinetic_energy_and_motion": "O 57%, Nb 39%; bends NbO₆ groups"}, {"frequency_cm-1": 336, "symmetry": "A", "area_percent_of_strongest": 1, "kinetic_energy_and_motion": "O 67%, Nb 31%"}, {"frequency_cm-1": 342, "symmetry": "A", "area_percent_of_strongest": 7, "kinetic_energy_and_motion": "O 76%, Nb 22%; bends NbO₅ groups"}, {"frequency_cm-1": 347, "symmetry": "A", "area_percent_of_strongest": 3, "kinetic_energy_and_motion": "O 75%, Nb 23%; bends NbO₅ groups"}, {"frequency_cm-1": 354, "symmetry": "A", "area_percent_of_strongest": 2, "kinetic_energy_and_motion": "O 65%, Nb 34%; bends NbO₅ groups"}, {"frequency_cm-1": 358, "symmetry": "A", "area_percent_of_strongest": 4, "kinetic_energy_and_motion": "O 65%, Nb 34%; bends NbO₅ groups"}, {"frequency_cm-1": 375, "symmetry": "A", "area_percent_of_strongest": 5, "kinetic_energy_and_motion": "O 94%; bends NbO₅ groups"}, {"frequency_cm-1": 385, "symmetry": "A", "area_percent_of_strongest": 11, "kinetic_energy_and_motion": "O 90%; bends NbO₆ groups"}, {"frequency_cm-1": 390, "symmetry": "A", "area_percent_of_strongest": 18, "kinetic_energy_and_motion": "O 97%; bends NbO₆ groups"}, {"frequency_cm-1": 391, "symmetry": "A", "area_percent_of_strongest": 20, "kinetic_energy_and_motion": "O 96%; bends NbO₆ groups"}, {"frequency_cm-1": 393, "symmetry": "A", "area_percent_of_strongest": 18, "kinetic_energy_and_motion": "O 97%; bends NbO₆ groups"}, {"frequency_cm-1": 393, "symmetry": "A", "area_percent_of_strongest": 18, "kinetic_energy_and_motion": "O 96%"}, {"frequency_cm-1": 395, "symmetry": "A", "area_percent_of_strongest": 15, "kinetic_energy_and_motion": "O 96%; bends NbO₆ groups"}, {"frequency_cm-1": 398, "symmetry": "A", "area_percent_of_strongest": 18, "kinetic_energy_and_motion": "O 94%; bends NbO₅ groups"}, {"frequency_cm-1": 413, "symmetry": "A", "area_percent_of_strongest": 8, "kinetic_energy_and_motion": "O 91%; bends NbO₆ groups"}, {"frequency_cm-1": 425, "symmetry": "A", "area_percent_of_strongest": 3, "kinetic_energy_and_motion": "O 96%; bends NbO₆ groups"}, {"frequency_cm-1": 433, "symmetry": "A", "area_percent_of_strongest": 10, "kinetic_energy_and_motion": "O 96%; bends NbO₆ groups"}, {"frequency_cm-1": 465, "symmetry": "A", "area_percent_of_strongest": 1, "kinetic_energy_and_motion": "O 97%"}, {"frequency_cm-1": 471, "symmetry": "A", "area_percent_of_strongest": 2, "kinetic_energy_and_motion": "O 97%"}, {"frequency_cm-1": 473, "symmetry": "A", "area_percent_of_strongest": 2, "kinetic_energy_and_motion": "O 98%; stretches Nb–O antisymmetrically"}, {"frequency_cm-1": 475, "symmetry": "A", "area_percent_of_strongest": 6, "kinetic_energy_and_motion": "O 98%; bends NbO₅ groups"}, {"frequency_cm-1": 481, "symmetry": "A", "area_percent_of_strongest": 1, "kinetic_energy_and_motion": "O 97%; stretches Nb–O antisymmetrically"}, {"frequency_cm-1": 486, "symmetry": "A", "area_percent_of_strongest": 2, "kinetic_energy_and_motion": "O 100%; stretches Nb–O antisymmetrically"}, {"frequency_cm-1": 497, "symmetry": "A", "area_percent_of_strongest": 2, "kinetic_energy_and_motion": "O 96%; stretches Nb–O antisymmetrically"}, {"frequency_cm-1": 502, "symmetry": "A", "area_percent_of_strongest": 5, "kinetic_energy_and_motion": "O 97%; stretches Nb–O antisymmetrically"}, {"frequency_cm-1": 503, "symmetry": "A", "area_percent_of_strongest": 3, "kinetic_energy_and_motion": "O 97%; stretches Nb–O antisymmetrically"}, {"frequency_cm-1": 505, "symmetry": "A", "area_percent_of_strongest": 2, "kinetic_energy_and_motion": "O 96%; stretches Nb–O antisymmetrically"}, {"frequency_cm-1": 512, "symmetry": "A", "area_percent_of_strongest": 2, "kinetic_energy_and_motion": "O 97%; stretches Nb–O antisymmetrically"}, {"frequency_cm-1": 523, "symmetry": "A", "area_percent_of_strongest": 2, "kinetic_energy_and_motion": "O 98%; stretches Nb–O antisymmetrically"}, {"frequency_cm-1": 524, "symmetry": "A", "area_percent_of_strongest": 2, "kinetic_energy_and_motion": "O 99%; stretches Nb–O antisymmetrically"}, {"frequency_cm-1": 536, "symmetry": "A", "area_percent_of_strongest": 4, "kinetic_energy_and_motion": "O 94%; stretches Nb–O antisymmetrically"}, {"frequency_cm-1": 582, "symmetry": "A", "area_percent_of_strongest": "<1", "kinetic_energy_and_motion": "O 89%; stretches Nb–O antisymmetrically"}, {"frequency_cm-1": 607, "symmetry": "A", "area_percent_of_strongest": 2, "kinetic_energy_and_motion": "O 88%; stretches Nb–O antisymmetrically"}, {"frequency_cm-1": 609, "symmetry": "A", "area_percent_of_strongest": 2, "kinetic_energy_and_motion": "O 88%; stretches Nb–O antisymmetrically"}, {"frequency_cm-1": 666, "symmetry": "A", "area_percent_of_strongest": 1, "kinetic_energy_and_motion": "O 84%; stretches Nb–O antisymmetrically"}, {"frequency_cm-1": 723, "symmetry": "A", "area_percent_of_strongest": 10, "kinetic_energy_and_motion": "O 82%, Nb 18%; stretches Nb–O antisymmetrically"}, {"frequency_cm-1": 726, "symmetry": "A", "area_percent_of_strongest": 42, "kinetic_energy_and_motion": "O 98%; stretches Nb–O symmetrically"}, {"frequency_cm-1": 728, "symmetry": "A", "area_percent_of_strongest": 36, "kinetic_energy_and_motion": "O 99%; stretches Nb–O symmetrically"}, {"frequency_cm-1": 754, "symmetry": "A", "area_percent_of_strongest": 5, "kinetic_energy_and_motion": "O 80%, Nb 19%; stretches Nb–O antisymmetrically"}, {"frequency_cm-1": 776, "symmetry": "A", "area_percent_of_strongest": 100, "kinetic_energy_and_motion": "O 98%; stretches Nb–O"}, {"frequency_cm-1": 778, "symmetry": "A", "area_percent_of_strongest": 92, "kinetic_energy_and_motion": "O 98%; stretches Nb–O"}], "optical_modes_by_where_symmetry_allows_them": {"Raman and infrared": "111A"}, "mean_electronic_permittivity": 3.75}, "structure": {"cell": {"a": 5.952, "b": 5.962, "c": 19.284, "alpha": 81.7, "beta": 82.42, "gamma": 60.09}, "sites": [["Sr", "1a", 0, 0, 0], ["Sr", "1a", 0.0257, 0.081, 0.8166], ["Sr", "1a", 0.177, 0.2625, 0.402], ["Sr", "1a", 0.2273, 0.3586, 0.2186], ["Sr", "1a", 0.3091, 0.3161, 0.0301], ["Sr", "1a", 0.3882, 0.4441, 0.689], ["Sr", "1a", 0.4734, 0.5877, 0.5004], ["Sr", "1a", 0.5252, 0.6342, 0.3178], ["Sr", "1a", 0.6641, 0.7178, 0.9011], ["Sr", "1a", 0.6924, 0.7954, 0.7183], ["Sr", "1a", 0.8271, 0.8905, 0.5292], ["Sr", "1a", 0.8774, 0.0428, 0.1888], ["Nb", "1a", 0.0281, 0.2454, 0.6093], ["Nb", "1a", 0.342, 0.3997, 0.8596], ["Nb", "1a", 0.6742, 0.6796, 0.1093], ["Nb", "1a", 0.8483, 0.9568, 0.359], ["O", "1a", 0.0065, 0.6797, 0.1093], ["O", "1a", 0.0528, 0.5182, 0.7954], ["O", "1a", 0.0836, 0.0691, 0.2964], ["O", "1a", 0.0968, 0.6719, 0.9236], ["O", "1a", 0.1479, 0.7031, 0.4167], ["O", "1a", 0.1601, 0.0632, 0.529], ["O", "1a", 0.1831, 0.4761, 0.5817], ["O", "1a", 0.2153, 0.1081, 0.6901], ["O", "1a", 0.2337, 0.1548, 0.9126], ["O", "1a", 0.4443, 0.6453, 0.802], ["O", "1a", 0.4863, 0.8041, 0.0288], ["O", "1a", 0.5194, 0.0392, 0.1369], ["O", "1a", 0.5411, 0.5553, 0.1898], ["O", "1a", 0.5443, 0.2005, 0.3047], ["O", "1a", 0.5903, 0.1199, 0.7984], ["O", "1a", 0.6244, 0.8425, 0.422], ["O", "1a", 0.6283, 0.2911, 0.9244], ["O", "1a", 0.6967, 0.5777, 0.6097], ["O", "1a", 0.7522, 0.2404, 0.4214], ["O", "1a", 0.7976, 0.0904, 0.6361], ["O", "1a", 0.9023, 0.32, 0.0817], ["O", "1a", 0.9294, 0.6883, 0.2941]], "relaxed_in": "r²SCAN", "starting_structure": "a calculated one from the Alexandria database"}, "ground_state": {"method": "r²SCAN", "program": "dft", "energy_above_hull_meV_per_atom": 0, "magnetic_order": "none"}, "notes_on_the_results": {"notes": ["Its lines under 50 cm⁻¹ aren't counted among the strongest, in the shares or in the efficiencies. They lie close to the laser's own line, and their areas go nearly as the inverse square of an unsure frequency. As calculated, and in percent of the strongest line above 50 cm⁻¹, those areas are under 1 at 46 and under 1 at 47 cm⁻¹.", "The line at 778 cm⁻¹ is 92% as strong as the strongest, so a small error could make them change places.", "A spectrum might not resolve the strongest and the line at 777.6 cm⁻¹. As one line, they would have an efficiency of 80.9 × 10⁻⁹ per cm and steradian, but only vibrations that symmetry makes equal count as one line here.", "In the vibration at 776 cm⁻¹, with the largest move of an atom taken as 0.1 Å, the first-order changes of length include 0.00 to +0.10 Å for Nb–O (1.87 to 2.03 Å long, and changing most at 1.87) and −0.07 to 0.00 Å for Sr–O (2.40 to 2.85 Å long, and changing most at 2.58).", "For the three strongest lines above 50 cm⁻¹, the sites with at least 15% of the kinetic energy are: O8 (37%) and O6 (35%) in the A line at 776 cm⁻¹; O11 (37%) and O13 (36%) in the A line at 778 cm⁻¹; O9 (24%), O4 (17%) and O10 (16%) in the A line at 726 cm⁻¹. An element's sites are numbered in the structure's order.", "Polar modes are given at their transverse frequencies, with only the Raman area that is scattered within about 15 cm⁻¹ of those. Their longitudinal and oblique waves scatter at other frequencies, up to 784 cm⁻¹, and are left out of the lines, the total and the shares."]}, "run_times": {"this_property": ["r²SCAN DFPT Γ-point phonons, permittivity and Born charges with their ground state (38 atoms, 16 k-points, further k-points of its own for the field's response): 7.5 min on 16 vCPUs (Intel Xeon).", "r²SCAN DFPT Raman tensors and χ⁽²⁾ with their ground state (38 atoms, 9 k-points, further k-points of its own for the field's response): 8.1 min on 16 vCPUs (Intel Xeon).", "Together these used 4.2 vCPU-hours."]}}